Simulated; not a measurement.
{"property": "capture of carriers at a defect's level", "host": "monoclinic HfO₂", "formula": "HfO2", "space_group": "P2_1/c", "defect": "F on a site of O next to La on a site of Hf", "symbol": "F_O–La_Hf", "level": "(+1/0)", "lies_on": "site 2 of O's 2 kinds (3 Hf at a mean 2.08 Å in the crystal)", "series": ["Capture at the levels of F_O–La_Hf in monoclinic HfO₂", "Capture at the (+1/0) level of F_O in monoclinic HfO₂, alone and with a neighbouring defect", "Capture at the (+1/0) level of La_Hf in monoclinic HfO₂, alone and with a neighbouring defect"], "method": "Every value is calculated by DFT, and not measured, in our plane-wave PAW DFT code. Each is under its method's name: the screened hybrid HSE06; DD-r²SCAN, which is r²SCAN with a share of 1/ε∞ = 0.22 of unscreened exact exchange; the middle-range hybrid HISS; or plain r²SCAN, whose gap is too narrow. The cell has 144 sites, on r²SCAN's lattice, with one mean-value k-point and smooth cutoffs centred on 510 eV (HSE06 and HISS) and 570 eV (DD-r²SCAN and r²SCAN). Each charge's start came from a search of many sites, shapes and spins in r²SCAN and HSE06, on an earlier build. HSE06 relaxed those starts. To find two states that a downhill path joins, one charge's structure is then given the other charge and relaxed. Each method relaxed both states at those spins, and followed each along the line through the minima, with closed shells kept unpolarised. Lower electronic states were searched for at both minima's structures, and not at the other points. The points take a looser SCF tolerance than the default, which moved a test's energy by under 0.2 meV. Where the carrier leaves its orbital on the defect, the difference of the two curves is extended as a straight line. Levels have Kumagai and Oba's correction (Phys. Rev. B 89, 195205), and count from that method's own band edges. The ions beyond the cell are added, as a second vibration that a point charge displaces, to the relaxation energies, Huang–Rhys factors, light, barriers and cross-sections. Cross-sections follow Alkauskas, Yan and Van de Walle (Phys. Rev. B 90, 075202), on each method's anharmonic curves. All take HSE06's electron–phonon coupling with the bands within 26 meV of the edge, uncorrected for the cell's charge, and a point charge's Sommerfeld factor at HSE06's harmonic mean mass. That analysis is by our own code. There is no spin–orbit coupling, dispersion term, vibrational entropy or narrowing of the gap by vibrations.", "lab_check": {"result": "This kind missed most of the marks that were set before it was compared with measurements. Only its levels passed. The figures are HSE06's, mostly for Si, Ge and GaN, and no gate oxide or silicon nitride was checked.", "levels": "Passed in HSE06 and DD-r²SCAN, and missed in the other two. 55 of 57 were found, and missed by 0.13 eV on average (10% of the gap), and by up to 0.67. DD-r²SCAN's missed by 0.13, HISS's by 0.18 and r²SCAN's by 0.28. Differences within a host missed by 0.14 eV, which is 90% of their mean size, though those over 0.2 eV had the right sign in 93% of pairs. The only three in oxides (Ga₂O₃ and ZnO) were all about 0.4 eV too shallow (34 to 71% of their depth). HSE06's gaps of GaN and AlN are 8% too narrow, and the other hybrids' 5 to 16% too wide. Oxides' gaps may be further off.", "relaxation_energies": "Missed. 20 were too large by 0.17 eV on average (53% of the measured mean), as an offset and not a factor, and the other hybrids' were larger still. In GaN about 0.07 eV of that comes from how the measured ones are defined. Changes within a host were good to 28%, and those over 0.1 eV had the right sign in 96% of pairs. Ten phonon energies were 37% too low, largely as they leave out the ions beyond the cell.", "light": "Missed. All 16 energies were too low, by 0.45 eV on average (17%; DD-r²SCAN's missed by 12% and HISS's by 11%) and by up to 1.3 in ZnO, though changes over 0.2 eV within a host all had the right sign. Ten widths in GaN were within 11% on average, but their order was unreliable.", "cross_sections": "Missed badly. 30 of 44 got a value. The 16 that release under three times their relaxation energy were off by a median factor of 10, and by up to 10⁵. The other 14 were off by a median factor of about 6,000, and by up to 10¹⁰ or more, nearly all too low, as were all 7 at attractive centres.", "barriers": "Missed. The cross-sections' own had a value for only 11, which missed by 0.02 eV on average, or as much as their size. Of the 16 classical barriers on the curves, 8 were under 0.1 eV, and the rest were 0.12 to 2.3 eV. So a high barrier or a small cross-section here doesn't show that the real capture is slow."}, "known_error": "A random sample, of 69 levels of 25 defects, was repeated in HSE06 in a cell about twice as large, at one k-point. In gaps over 2 eV the levels moved by 0.3% of the gap on average, the relaxation energies by 1.5% of their mean and the barriers by 5% of theirs. In narrower gaps those were 1.3%, 7% and 27%, the last mostly in a few cases. Cross-sections typically moved under twofold, but at worst by over 10⁵ (in Ge). By the later, fuller set of those repeats, about one in nine distances between the minima, and one in seven Huang–Rhys factors, moved by 10% or more. Searching 26 crossings in all coordinates changed their barriers by about 20% of their mean, and lowered 5 by over 0.1 eV. In a small cell, VASP's HSE06 repeated 172 sums of the two relaxation energies to 0.3% of their mean in the wider gaps, and to 0.5% in the narrower. In one more it ended in another electronic state, and was 55% higher. A barrier that rests on an extended curve is rough. Searching 61 defects again, with three times the random moves, found a lower state at 7 of their 183 stable charges (4%).", "definitions": "Q is the mass-weighted distance along the straight line from the higher charge's minimum (x = 0) to the lower's (x = 1). A charge's relaxation energy is its energy at the other's structure above its own minimum. Its phonon energy is from the cell's curvature along Q about that minimum, and its Huang–Rhys factor counts the phonons in its relaxation. A barrier on the curves is the least classical energy at which the two states meet, with the carrier at its band's edge. Tunnelling or a crossing off the line can make a real activation energy far lower, and a repulsive centre's field adds to it. Marcus's is (released − λ)²/4λ, for the mean relaxation energy λ, where the two are within twofold. A capture is inverted if it releases more than the final charge's relaxation energy. Light's energies are vertical ones, between the level and that band's edge. They're given where they lie in the gap and both charges keep the carrier on the defect, and don't show that it glows. A width is at half height, for a Gaussian. It takes one vibration along the line for all those in the cell, and so is narrower than they would give wherever soft and stiff ones both take part. A cross-section is for direct capture by many phonons alone, into one final structure, and is the coefficient over √(3kT/m), with the density-of-states mass. It leaves out capture through excited or hydrogen-like states, other vibrations, Auger capture and light, so a real one can be far larger. The carrier is taken to be in its band, though many oxides trap holes by themselves. A host's atom between the sites, with an empty site beside it, has sometimes just swung aside by about 1 Å, with its bonds whole. A small v is a vacancy.", "notes_with_values_in_HSE06_unless_they_name_another_method": ["In this host HSE06 traps a hole with no defect, about 0.11 eV from its band's edge. So a defect binds one only by as much as its level is deeper than that.", "Some of these results are doubtful; see the notes after them."], "band_gap_eV": {"HSE06": 5.72, "DD-r²SCAN": 6.58, "HISS": 6.58, "r²SCAN": 4.59}, "level_above_valence_band_eV": {"HSE06": 0.56, "DD-r²SCAN": 1.0, "HISS": 0.97, "r²SCAN": -0.04}, "distance_between_the_minima_u½Å": {"HSE06": 3.55, "DD-r²SCAN": 3.67, "HISS": 3.59, "r²SCAN": 3.19}, "longest_move_of_an_atom_Å": {"HSE06": 0.21, "DD-r²SCAN": 0.22, "HISS": 0.22, "r²SCAN": 0.17}, "part_of_each_relaxation_energy_from_ions_beyond_the_cell_eV": 0.28, "states": [{"charge": 1, "net_spin_μB": 1, "structure_in_HSE06": "One F lies on a 3-fold site of O, with 2 Hf at 2.08 to 2.23 Å, 1 La at 2.32 Å and 3 O at 2.43 to 2.64 Å. One La lies on a 7-fold site of Hf, with 6 O at 2.28 to 2.43 Å and 1 F at 2.32 Å. Those two atoms are 2.32 Å apart.", "relaxation_is_a_rough_one_from_an_extended_curve_in": "HSE06, DD-r²SCAN and r²SCAN", "relaxation_energy_eV": {"HSE06": 1.07, "DD-r²SCAN": 1.2, "HISS": 1.27, "r²SCAN": 0.66}, "phonon_energy_meV": {"HSE06": 26, "DD-r²SCAN": 26, "HISS": 28, "r²SCAN": 20}, "Huang_Rhys_factor": {"HSE06": 34.0, "DD-r²SCAN": 38.0, "HISS": 39.0, "r²SCAN": 22.0}}, {"charge": 0, "net_spin_μB": 0, "structure_in_HSE06": "One F lies on a 3-fold site of O, with 2 Hf at 2.08 to 2.22 Å, 1 La at 2.33 Å and 3 O at 2.42 to 2.64 Å. One La lies on a 7-fold site of Hf, with 6 O at 2.22 to 2.42 Å and 1 F at 2.33 Å. Those two atoms are 2.33 Å apart.", "relaxation_energy_eV": {"HSE06": 1.55, "DD-r²SCAN": 1.63, "HISS": 1.72, "r²SCAN": 1.18}, "phonon_energy_meV": {"HSE06": 28, "DD-r²SCAN": 29, "HISS": 30, "r²SCAN": 27}, "Huang_Rhys_factor": {"HSE06": 48.0, "DD-r²SCAN": 51.0, "HISS": 52.0, "r²SCAN": 37.0}}], "electron_capture": {"reaction": "F_O–La_Hf(+1) + e⁻ → F_O–La_Hf(0)", "centre": "attractive", "energy_released_eV": {"HSE06": 5.16, "DD-r²SCAN": 5.58, "HISS": 5.6, "r²SCAN": 4.63}, "Marcus's_barrier_eV": {"HSE06": "over 2.5", "DD-r²SCAN": "over 2.5", "HISS": "over 2.5", "r²SCAN": "over 2.5"}, "emitted_light_eV": {"HSE06": 3.62, "DD-r²SCAN": 3.96, "HISS": 3.88, "r²SCAN": 3.45}, "its_width_at_0_K_eV": {"HSE06": 0.61, "DD-r²SCAN": 0.62, "HISS": 0.64, "r²SCAN": 0.56}, "doubts_on_the_cross_section": "In HSE06 the capture releases over three times its relaxation energy, where one vibration gives far too little, and other routes usually take over. An attractive centre often captures much faster through its hydrogen-like states.", "direct_multiphonon_cross_section_at_300_K_cm²": {"HSE06": "under 1e-24", "DD-r²SCAN": "under 1e-24", "HISS": "under 1e-24", "r²SCAN": "under 1e-24"}, "in_HSE06": {"coupling_eV_per_u½Å": 0.017, "coupling_taken_at": "F_O–La_Hf(+1)", "Sommerfeld_factor_at_300_K": 10.0}}, "hole_capture": {"reaction": "F_O–La_Hf(0) + h⁺ → F_O–La_Hf(+1)", "centre": "neutral", "energy_released_eV": {"HSE06": 0.56, "DD-r²SCAN": 1.0, "HISS": 0.97, "r²SCAN": -0.04}, "barrier_rests_on_an_extended_curve_in": "HSE06, DD-r²SCAN and r²SCAN", "barrier_on_the_curves_eV": {"HSE06": 0.08, "DD-r²SCAN": 0.01, "HISS": 0.03}, "Marcus's_barrier_eV": {"HSE06": 0.11, "DD-r²SCAN": 0.03, "HISS": 0.05, "r²SCAN": 0.25}, "absorbed_light_that_frees_the_carrier_eV": {"HSE06": 2.1, "DD-r²SCAN": 2.62, "HISS": 2.7, "r²SCAN": 1.14}, "direct_multiphonon_cross_section_at_300_K_cm²": {"HSE06": 3e-16, "DD-r²SCAN": 3.6e-15, "HISS": 2.1e-15, "r²SCAN": 1.3e-18}, "its_range_among_the_hybrids_in_decades": 1.1, "in_HSE06": {"coupling_eV_per_u½Å": 0.01, "coupling_taken_at": "F_O–La_Hf(+1)", "Sommerfeld_factor_at_300_K": 1.0, "coefficient_at_300_K_cm³_per_s": 2e-09, "cross_section_cm²": {"150 K": 1.7e-16, "450 K": 4e-16}, "its_activation_energy_near_300_K_eV": 0.02}}, "agreement_between_methods": {"the_level_lies": {"in the gap's lower half": "HSE06, DD-r²SCAN and HISS", "outside the gap": "r²SCAN"}, "the_lower_barrier_on_the_curves_is": {"the hole's": "HSE06, DD-r²SCAN, HISS and r²SCAN"}, "the_electron's_capture_is": {"inverted": "HSE06, DD-r²SCAN, HISS and r²SCAN"}, "the_hole's_capture_is": {"not inverted": "HSE06, DD-r²SCAN, HISS and r²SCAN"}, "range_of_λ_among_the_hybrids_as_percent_of_its_mean": 14}, "atoms_in_HSE06": {"orbital_that_takes_the_carrier": "By Löwdin's projections at x = 0.5 and one k-point, which can make like atoms differ, it has 39% on O3 (mostly p), 33% on O10 (mostly p) and 5% on La1 (mostly p), and 8% on the half of the atoms that is furthest from the defect.", "bonds_and_near_distances_that_change_most_Å_from_+1_to_0": ["O3–O10 2.10 → 2.41", "Hf5–O10 2.203 → 2.082", "O12–Hf4 2.096 → 2.214", "O3–La1 2.340 → 2.223", "Hf4–O10 2.450 → 2.337", "Hf3–O11 2.059 → 2.130", "Hf4–O3 2.048 → 1.983"], "columns": "atom | place at x = 0, in Å from the defect's middle | move to x = 1, in Å | moments at x = 0 and 1, in μB | Bader charges likewise", "nearest_atoms": ["F1 | 0.59 0.93 -0.35 | -0.02 0.01 -0.01 | 0.00 0.00 | -0.81 -0.81", "La1 | -0.59 -0.93 0.35 | -0.07 0.03 0.00 | 0.04 0.00 | 2.22 2.20", "Hf1 | 2.39 1.94 -0.06 | 0.00 -0.02 -0.01 | 0.00 0.00 | 2.77 2.77", "Hf2 | -0.25 1.48 -2.34 | -0.01 0.00 0.00 | 0.00 0.00 | 2.78 2.78", "O1 | -1.46 -2.38 -1.18 | -0.01 -0.01 -0.01 | 0.00 0.00 | -1.39 -1.40", "O2 | -1.86 -2.43 1.62 | -0.04 -0.01 0.01 | 0.00 0.00 | -1.39 -1.39", "O3 | 1.55 -1.81 0.72 | -0.20 0.01 -0.05 | 0.46 0.00 | -1.07 -1.35", "O4 | 0.17 -0.07 2.40 | 0.00 0.01 0.00 | 0.01 0.00 | -1.35 -1.35", "O5 | -2.28 0.40 1.42 | -0.06 0.04 0.03 | 0.01 0.00 | -1.39 -1.40", "O6 | -1.76 0.34 -1.35 | -0.03 0.03 -0.03 | 0.01 0.00 | -1.40 -1.40", "O7 | 1.52 2.50 -1.95 | 0.00 -0.01 -0.01 | 0.00 0.00 | -1.36 -1.37", "O8 | 1.08 3.33 0.65 | 0.01 0.00 -0.01 | 0.00 0.00 | -1.36 -1.36", "O9 | 0.92 -0.10 -2.90 | 0.00 0.00 0.00 | 0.00 0.00 | -1.37 -1.37", "Hf3 | 1.84 -1.13 2.70 | 0.01 -0.06 -0.12 | 0.00 0.00 | 2.75 2.75", "Hf4 | 2.28 -3.49 -0.19 | -0.01 0.11 0.11 | 0.00 0.00 | 2.77 2.76", "O10 | 3.40 -2.24 1.60 | 0.11 -0.07 0.00 | 0.42 0.00 | -1.13 -1.40", "O11 | 2.48 0.31 4.02 | 0.00 -0.02 -0.04 | 0.00 0.00 | -1.40 -1.41", "O12 | 3.34 -4.91 -1.31 | 0.00 0.01 0.02 | 0.00 0.00 | -1.41 -1.41", "Hf5 | 4.03 -3.82 3.00 | 0.01 0.04 -0.03 | 0.02 0.00 | 2.77 2.77"]}, "curves_in_HSE06": {"columns": "x | Q in u½Å | the cell's energy in eV above its own minimum, of F_O–La_Hf(+1) | of F_O–La_Hf(0). Brackets mark a point that the curve leaves out, as one charge's electrons are changing their state there or before it, and a dash one that wasn't obtained.", "points": ["-1.44 | -5.10 | 2.624 | (8.063)", "-1.09 | -3.87 | 1.423 | 5.872", "-0.74 | -2.63 | 0.622 | 3.993", "-0.39 | -1.39 | 0.163 | 2.492", "0.00 | 0.00 | 0.000 | 1.262", "0.25 | 0.89 | 0.059 | 0.703", "0.50 | 1.78 | 0.220 | 0.310", "0.75 | 2.66 | 0.454 | 0.077", "1.00 | 3.55 | (0.606) | 0.000", "1.34 | 4.75 | (0.732) | 0.139", "1.70 | 6.04 | (1.173) | 0.600", "2.07 | 7.35 | (1.951) | 1.403", "2.45 | 8.72 | (3.125) | 2.605"]}, "host_crystal": {"primitive_cell_Å": ["5.1136 0.0000 -0.0068", "0.0000 5.1816 0.0000", "-0.8647 0.0000 5.2237"], "supercell_matrix": [[-1, 2, -1], [1, 2, 1], [2, -1, -1]], "nearest_image_Å": 12.4, "means_over_directions_in_r²SCAN": {"optical_permittivity": 4.55, "static_permittivity": 17.6, "mean_longitudinal_optical_phonon_meV": 83}, "masses_of_one_band_and_valley_in_HSE06": {"electron": {"density_of_states": 1.6, "harmonic_mean": 1.3}, "hole": {"density_of_states": 3.1, "harmonic_mean": 2.7}}}, "notes_on_the_results": {"notes_with_values_in_HSE06_unless_they_name_another_method": ["This F_O–La_Hf(0) lies 0.02 eV above the lowest that was found at that charge. The level between the two charges' lowest states is at 0.54 eV from the valence band's edge.", "In r²SCAN the level lies outside the gap, so one of the two charges would give up its carrier to a band."]}, "run_times": ["HSE06 relaxation and search for lower electronic states in our DFT code, 3 runs (144 atoms): 34 to 46 s each on one H100.", "HSE06 in our DFT code: both charges' relaxations, the points of both curves, and the searches for lower electronic states (144 atoms): 256 s on one H100.", "HSE06 relaxation of the perfect supercell, and band edges in the primitive cell, in our DFT code (144 atoms): 19 s on one H200.", "HSE06 electron–phonon couplings with the band edges in our DFT code (144 atoms): 113 s on one H100.", "DD-r²SCAN in our DFT code: both charges' relaxations, the points of both curves, and the searches for lower electronic states (144 atoms): 350 s on one H100.", "DD-r²SCAN relaxation of the perfect supercell, and band edges in the primitive cell, in our DFT code (144 atoms): 26 s on one H200.", "HISS in our DFT code: both charges' relaxations, the points of both curves, and the searches for lower electronic states (144 atoms): 289 s on one H100.", "HISS relaxation of the perfect supercell, and band edges in the primitive cell, in our DFT code (144 atoms): 49 s on one H200.", "r²SCAN in our DFT code: both charges' relaxations, the points of both curves, and the searches for lower electronic states (144 atoms): 1,582 s on 32 vCPUs (AMD EPYC 9755).", "r²SCAN relaxation of the perfect supercell, and band edges in the primitive cell, in our DFT code (144 atoms): 21 s on 32 vCPUs (AMD EPYC)."]}